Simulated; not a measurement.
{"formula": "Sr3BN3", "space_group": "P4/mmm", "property": "spin–orbit splittings at the band edges", "method": {"name": "r²SCAN with spin–orbit coupling", "program": "dft", "known_error": "In our tests on 11 semiconductors with no atom heavier than tellurium, r²SCAN's split-off energies were typically 5% under the measured ones (in Carrier and Wei, arXiv:cond-mat/0403409), while its gaps are usually too narrow, and its spin splittings have had only one test against measurement (Sakano et al., arXiv:1205.3005)."}, "notes": ["The bands, and so the gap, were made self-consistent with spin–orbit coupling, with no atom moved.", "The crystal has an inversion, which with time reversal keeps every level twofold, so no band's spins are split."], "values": {"r²SCAN_gap_without_the_coupling_eV": 0.88, "r²SCAN_gap_with_the_coupling_eV": 0.85, "valence_top_at": "Z", "conduction_bottom_at": "Γ", "valence_spin_splitting_meV": 0, "valence_spin_splitting_coefficient_α_eV_Å": 0, "conduction_spin_splitting_meV": 0, "conduction_spin_splitting_coefficient_α_eV_Å": 0}, "structure": {"cell": {"a": 3.825, "c": 8.395}, "sites": [["Sr", "1a", 0, 0, 0], ["Sr", "2h", 0.5, 0.5, 0.2858], ["B", "1b", 0, 0, 0.5], ["N", "1c", 0.5, 0.5, 0], ["N", "2g", 0, 0, 0.3392]], "relaxed_in": "r²SCAN", "starting_structure": "a calculated one from the Open Quantum Materials Database"}, "ground_state": {"method": "r²SCAN", "program": "dft", "energy_above_hull_meV_per_atom": 0, "magnetic_order": "none"}, "notes_on_the_results": {"notes": ["Without the coupling, neither edge is a threefold level that lies clear of the other bands, so no split-off energy is given.", "The remaining notes are on the crystal's structure and ground state.", "At its size, the gap in r²SCAN is typically 20 to 40% too narrow, by our tests, and can be under half the real one."]}, "run_times": {"this_property": ["r²SCAN+SOC single point with band energies (7 atoms, 128 k-points, with a search for the band edges over many further k-points): 7 s on 16 vCPUs (AMD EPYC)."]}}